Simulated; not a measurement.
{"formula": "BaPa2N4", "space_group": "Fd-3m", "property": "relaxed structure and formation energy", "method": {"name": "r²SCAN", "program": "dft", "known_error": "On compounds of Pa to Cm in our tests, with or without rVV10, it missed over 50 measured formation enthalpies by 0.07 to 0.08 eV per atom and 147 volumes by 2.2% on average. Its competing phases and elements may have used any of our builds. Put on one zero, their energies agreed within 0.13 meV per atom in nine of ten, but about one magnetic run in fifty ended in another state."}, "notes": ["A learned potential took the relaxation's first steps, and DFT finished it. No distortion of lower symmetry was looked for, except any that an order of spins or orbitals brings, so the crystal may be unstable against one.", "The values with spin–orbit coupling rest on a further run, with no atom moved. All the others leave it out. With Pa to Cm we haven't tested the coupling's effect on the formation energy against measurement, and it can differ much between functionals and between programs.", "The hull is built from a list of measured and predicted phases of these elements, in the same method. Most of those were relaxed by a learned potential and then loosely by DFT, which in a few left the potential's cell as it was.", "In our tests the cohesive energies of Th to Cm missed by up to 1 eV per atom.", "The formation energy is relative to bcc Ba, tetragonal Pa and N₂ molecules.", "Our list of phases has no other structure of this formula, so none was compared.", "Few compounds of Pa have been made, so a missing competing phase is likelier than usual.", "Protactinium has no stable isotope, so this crystal is radioactive.", "The gap in r²SCAN is typically 20 to 30% too narrow, by our tests.", "With spin–orbit coupling a gap in r²SCAN is usually too narrow, so it needn't be nearer the real one than the gap without."], "values": {"formation_energy_eV_per_atom": -1.743, "energy_above_hull_meV_per_atom": 0, "cohesive_energy_eV_per_atom": 6.59, "band_gap_eV": 2.65, "gap_is_direct": true, "least_direct_gap_eV": 2.65, "density_g_per_cm3": 8.26, "volume_Å3_per_atom": 18.82, "magnetic_order": "none", "formation_energy_with_spin_orbit_eV_per_atom": -1.769, "band_gap_with_spin_orbit_eV": 2.32, "least_direct_gap_with_spin_orbit_eV": 2.32, "dimensions_of_bonding": 3, "is_polar": false, "nearest_neighbours_Å": {"Pa–N": 2.31, "Ba–N": 2.66}, "neighbours": {"Ba": "4 N at 2.66 Å [BaN₄ tetrahedron]", "Pa": "6 N at 2.31 Å and 6 Pa at 3.60 Å [PaN₆ octahedron, angles 76 to 104°]", "N": "3 Pa at 2.31 Å and 1 Ba at 2.66 Å"}, "lowest_mixture_of_other_formulas": [{"formula": "Ba2PaN3", "space_group": "Imm2", "share_of_atoms": 0.429, "formation_energy_eV_per_atom": -1.294, "structure_is_by_analogy": true}, {"formula": "Pa7N12", "space_group": "R-3", "share_of_atoms": 0.399, "formation_energy_eV_per_atom": -1.9, "structure_is_by_analogy": true}, {"formula": "Pa16N25", "space_group": "R3", "share_of_atoms": 0.172, "formation_energy_eV_per_atom": -1.964, "structure_is_by_analogy": true}], "energy_above_that_mixture_meV_per_atom": -92}, "structure": {"origin_choice": 2, "cell": {"a": 10.177}, "sites": [["Ba", "8a", 0.125, 0.125, 0.125], ["Pa", "16d", 0.5, 0.5, 0.5], ["N", "32e", 0.276, 0.276, 0.276]], "relaxed_in": "r²SCAN", "before_relaxation": {"source": "a calculated one from the Open Quantum Materials Database", "space_group": "Fd-3m", "origin_choice": 2, "cell": {"a": 10.171}, "sites": [["Ba", "8a", 0.125, 0.125, 0.125], ["Pa", "16d", 0.5, 0.5, 0.5], ["N", "32e", 0.2764, 0.2764, 0.2764]]}}, "notes_on_the_results": {"notes": ["Through its 4 N, Ba shares corners with 12 Pa. Through its 6 N, Pa shares edges with 6 Pa, and corners with 6 Ba.", "The relaxed crystal is itself among the listed phases, one from OQMD.", "No moments survive from a start with parallel spins.", "The band gap is direct, at Γ."]}, "run_times": {"relaxation_and_ground_state": ["The learned potential PET-MAD, first guess at the structure, which DFT may not use (14 atoms): 14 s on 4 vCPUs (AMD EPYC).", "r²SCAN single point, 3 runs (14 atoms): from 9 s (3×3×3 k-mesh) to 15 s (6×6×6 k-mesh) on 4 vCPUs (Intel Xeon), summing to 38 s.", "r²SCAN relaxation (14 atoms, 4×4×4 k-mesh, 5 steps): 15 s on 4 vCPUs (Intel Xeon).", "r²SCAN single point with band energies, 2 runs (14 atoms, 4×4×4 k-mesh): 14 s (bands at 2 k-points) and 19 s (bands at 20 k-points) on 4 vCPUs (Intel Xeon).", "r²SCAN+SOC single point with band energies, 2 runs (14 atoms, 3×3×3 k-mesh): 5 s (bands at 7 k-points) and 15 s (with a search for the band edges over many further k-points) on 16 vCPUs.", "Together these used 12 vCPU-minutes."]}}